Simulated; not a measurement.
{"formula": "CeN", "space_group": "Fm-3m", "property": "relaxed structure and ground state", "method": {"name": "MS2", "program": "VASP 6.6.1", "in_general": "The crystal is relaxed with density functional theory in VASP, a plane-wave PAW code, using MS2, a meta-GGA functional, with spin. DFT starts from a learned potential's guess (PET-MAD or PET-OMat) where that lies near the starting structure, and from the starting structure too where the guess goes far. A few collinear magnetic orders are tried wherever a moment survives, and the relaxation keeps the starting symmetry unless such an order lowers it. All this is at 0 K, for perfectly ordered crystals, without zero-point energy, spin–orbit coupling, a Hubbard U or long-range dispersion forces. VASP gives the energies, forces and stresses, and our own optimiser moves the atoms and the cell, with the stress corrected for the finite cutoff. In our tests, runs on one structure settled in states up to 0.17 eV per atom apart, and volumes were up to 8% too small.", "caveats": ["In our tests on magnetic metals, MS2's runs in VASP on one structure settled in states up to 0.17 eV per atom apart."]}, "notes": ["Ce's 4f electrons are in the valence. Functionals often place such levels poorly, and we haven't tested MS2 on them."], "caution": "Some of these results are doubtful; see the notes after them.", "structure": {"cell": {"a": 5.041}, "sites": [["Ce", "4a", 0, 0, 0], ["N", "4b", 0.5, 0.5, 0.5]], "relaxed_in": "MS2", "starting_structure": "a measured one from the Crystallography Open Database", "before_relaxation": {"space_group": "Fm-3m", "cell": {"a": 5.011}, "sites": [["Ce", "4a", 0, 0, 0], ["N", "4b", 0.5, 0.5, 0.5]]}}, "values": {"volume_Å3_per_atom": 16.01, "density_g_per_cm3": 7.99, "formation_energy_eV_per_atom": -1.546, "band_gap_eV": 0.0, "magnetic_order": "ferromagnetic", "net_spin_moment_μB_per_formula_unit": 0.66, "largest_atomic_spin_moment_μB": 0.56}, "measured": ["Measured at an unlisted temperature: a = 5.011 Å (Wyckoff, Crystal Structures, volume 1, 1963; COD 9008612). The relaxed volume is 1.8% larger."], "notes_on_the_results": {"notes": ["Relaxed CeN: space group Fm-3m, 2 atoms in the primitive cell, 16.01 Å³ per atom, 7.99 g/cm³", "Neighbours: Ce has 6 N at 2.52 Å and 12 Ce at 3.56 Å [CeN₆ octahedron]. N has 6 Ce at 2.52 Å.", "Formation energy: −1.546 eV per atom, from fcc Ce (space group Fm-3m) and N₂ molecules.", "Magnetism: undecided, since the lowest states are too close to rank with confidence. One has opposed spins and no net moment, and the results here are for another, which is ferromagnetic, with a net moment of 0.66 μB per formula unit (μ₀M = 0.241 T). The pairs that N bridges at over 140° are Ce–N–Ce at 5.04 Å (180°). The moments within atomic spheres, whose radii are about 0.4 of each atom's shortest bond and so grow with it, are Ce 0.56, N −0.06 μB.", "This is the lowest state found from seven collinear starts. On the structure relaxed from parallel spins, rougher runs with fewer k-points give the states these energies in meV per Ce, by the share of Ce–Ce pairs that are opposed: parallel, 0; 1/4 at 3.56 Å and half at 5.04 Å, +4.2; half at 3.56 Å and 2/3 at 5.04 Å, +10.6; 2/3 at 3.56 Å and none at 5.04 Å, +15.0; half at 3.56 Å and all at 5.04 Å, +17.0. With the full k-points, and relaxed only where that promised a gain, the best other state lies 3.4 meV per Ce higher. The list leaves out further states, from +16.4 up.", "Band gap (MS2): none, so it is a metal. The density of states at the Fermi level, averaged over about 0.1 eV, is 0.88 per eV per atom. Its spin polarisation is 65%, in favour of the majority spin."]}, "run_times": {"this_calculation": ["VASP, MS2 single point, 9 runs (light settings): from 27 s (2 atoms, 5×5×5 k-mesh, spin-polarised) to 16 min (8 atoms, 432 k-points, spin-polarised) on 4 vCPUs (AMD EPYC), summing to 43 min.", "VASP, MS2 single point (8 atoms, 1,024 k-points, spin-polarised): 14 min on 16 vCPUs (AMD EPYC).", "The learned potential PET-OMat, finite-difference Hessian to precondition DFT's relaxation, 3 runs: from 14 s (2 atoms) to 19 s (4 atoms) on 4 vCPUs (AMD EPYC), summing to 47 s.", "VASP, MS2 relaxation, 3 runs (2 atoms, spin-polarised, 3 steps): from 2.8 min (12×12×12 k-mesh) to 6.0 min (16×16×16 k-mesh) on 4 vCPUs (AMD EPYC), summing to 14 min.", "VASP, MS2 relaxation (4 atoms, 2,048 k-points, spin-polarised, 3 steps): 9.1 min on 16 vCPUs (AMD EPYC).", "VASP, MS2 single point with band energies (2 atoms, 16×16×16 k-mesh, bands at 132 k-points, spin-polarised): 3.4 min on 4 vCPUs (Intel Xeon).", "Together these used 10 vCPU-hours."]}}